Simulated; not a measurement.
{"formula": "KUSe3S", "space_group": "P2_1/m", "property": "band gap", "method": {"name": "HSE06, without phonons or spin–orbit coupling", "program": "dft", "known_error": "We have no test on such magnets, and in our tests on four magnetic dioxides of actinides HSE06 missed the measured gap by 0.3 eV on average."}, "notes": ["Whether the gap is direct is judged in the zone of the magnetic cell, which is twice as large as the crystal's primitive cell and folds its bands.", "Spin–orbit coupling, which is left out, splits a partly filled f shell, and may change this gap markedly.", "The remaining notes are on the crystal's structure and ground state.", "A partly filled 5f shell has several states in r²SCAN, and a calculation can end in one that is up to 0.1 eV per atom above the lowest, with another gap and another ranking of the magnetic orders.", "The ground state's moments on uranium are the spins alone, without the orbital moments that spin–orbit coupling brings. The real moments on uranium, and their order, may be quite different, or they may vanish.", "r²SCAN puts the filled 5f levels of uranium too high and the empty ones too low, so the real gap may be much wider than r²SCAN's.", "r²SCAN+rVV10 can choose the wrong magnetic order, or give one to a crystal that really has none."], "caution": "The crystal's structure or ground state is in some doubt; see the notes after the results.", "structure": {"cell": {"a": 8.361, "b": 4.035, "c": 10.166, "beta": 108.66}, "sites": [["K", "2e", 0.2384, 0.25, 0.3019], ["U", "2e", 0.6846, 0.25, 0.1849], ["Se", "2e", 0.0905, 0.25, 0.8921], ["Se", "2e", 0.5708, 0.25, 0.8806], ["Se", "2e", 0.6509, 0.25, 0.4312], ["S", "2e", 0.1043, 0.25, 0.677]], "relaxed_in": "r²SCAN+rVV10", "starting_structure": "a calculated one from the Alexandria database"}, "values": {"band_gap_eV": 1.62, "gap_type": "indirect", "least_direct_gap_eV": 1.67, "band_gap_with_spin_orbit_eV": null}, "ground_state": {"method": "r²SCAN+rVV10", "program": "dft", "energy_above_hull_meV_per_atom": 77, "band_gap_eV": 0.89, "band_gap_with_spin_orbit_eV": 0.67, "magnetic_order": "antiferromagnetic"}, "notes_on_the_results": {"notes": ["HSE06 with spin–orbit coupling isn't set up here for magnets. The change that the coupling makes in r²SCAN+rVV10 would leave a gap of 1.40 eV, but what it does to this partly filled shell there needn't hold in HSE06.", "The remaining notes are on the crystal's structure and ground state.", "The ground state's band edges weren't searched for again with spin–orbit coupling, so its gap with that may be too wide."]}, "run_times": {"this_property": ["HSE06 single point with band energies, 2 runs (24 atoms, 18 k-points, bands at 7 k-points, spin-polarised): 46 min to 2.4 h each on 32 vCPUs (Intel Xeon).", "PBEsol+U single point, 2 runs (24 atoms, 6 k-points, spin-polarised): 38 s to 7.9 min each on 4 vCPUs (Intel Xeon).", "PBEsol+U search for the lowest filling of the orbitals (24 atoms, 6 k-points, spin-polarised, light settings): 13 min on 4 vCPUs (Intel Xeon).", "Together these used 104 vCPU-hours."]}}